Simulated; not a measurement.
{"formula": "Ga3AlO6", "space_group": "R-3", "property": "dielectric response", "method": {"name": "r²SCAN perturbation theory, at 0 K", "program": "dft", "known_error": "In our tests against measurements, in r²SCAN, electronic permittivities of main-group and closed-shell compounds were typically 4% too high (65 crystals), and static ones under 20 were 4% off (85, mostly measured at room temperature)."}, "notes": ["The indices and the reflectance, at normal incidence, hold well below the gap and above the vibrations, and the polarisability is by Clausius and Mossotti's relation. A single permittivity is a mean over directions, and the single index and the reflectance follow from the mean electronic permittivity. The principal indices are listed lowest first, and the birefringence is their spread.", "Tensors have x along a and y in the plane of a and b, and a Born tensor is that of the atom at its site's listed position, with a row for each direction of the field. An element's sites are numbered in the structure's order.", "The listed frequencies are harmonic, at Γ and transverse, with each degenerate set given once. Stability away from Γ wasn't calculated.", "The remaining notes are on the crystal's structure and ground state.", "The gap in r²SCAN is typically 20 to 30% too narrow, by our tests."], "structure": {"cell": {"a": 4.929, "c": 26.675}, "sites": [["Ga", "6c", 0, 0, 0.0737], ["Ga", "6c", 0, 0, 0.1784], ["Ga", "6c", 0, 0, 0.3213], ["Al", "6c", 0, 0, 0.4258], ["O", "18f", 0.001, 0.2994, 0.3759], ["O", "18f", 0.0109, 0.6955, 0.1246]], "relaxed_in": "r²SCAN", "starting_structure": "an ordered model of a disordered alloy, made by putting other elements into a structure from the Materials Project or the Crystallography Open Database and relaxing it with the learned potential PET-OMat"}, "values": {"static_permittivity": 13.1, "electronic_permittivity": 3.75, "ionic_permittivity": 9.31, "refractive_index": 1.94, "principal_refractive_indices": [1.919, 1.944, 1.944], "birefringence": 0.025, "reflectance_below_the_gap": 0.102, "electronic_polarisability_Å3_per_formula_unit": 10.7, "static_permittivity_tensor": [[11.5, 0, 0], [0, 11.5, 0], [0, 0, 16.3]], "electronic_permittivity_tensor": [[3.78, 0, 0], [0, 3.78, 0], [0, 0, 3.68]], "born_charges_e": [{"site": "Ga1", "mean": 3.27, "tensor": [[3.25, 0.07, 0], [-0.07, 3.25, 0], [0, 0, 3.31]]}, {"site": "Ga2", "mean": 3.21, "tensor": [[3.26, -0.08, 0], [0.08, 3.26, 0], [0, 0, 3.12]]}, {"site": "Ga3", "mean": 3.24, "tensor": [[3.27, 0.01, 0], [-0.01, 3.27, 0], [0, 0, 3.18]]}, {"site": "Al", "mean": 3.1, "tensor": [[3.1, 0.05, 0], [-0.05, 3.1, 0], [0, 0, 3.09]]}, {"site": "O1", "mean": -2.15, "tensor": [[-2.12, 0.07, 0.35], [0.09, -2.19, 0.16], [0.45, 0.22, -2.13]]}, {"site": "O2", "mean": -2.13, "tensor": [[-2.04, 0.08, 0.25], [0.09, -2.23, 0.19], [0.38, 0.24, -2.11]]}], "infrared_active_frequencies_cm-1": [144, 208, 241, 270, 292, 326, 365, 414, 438, 459, 472, 507, 550, 582, 604, 646, 654, 719], "permittivity_that_each_adds": [0.01, 0.52, 0.14, 0.06, 2.96, 1.81, 0.65, 0.35, 0.24, 0.2, 0.0, 1.88, 0.4, 0.08, 0.0, 0.0, 0.0, 0.0], "other_optical_frequencies_cm-1": [145, 164, 179, 237, 257, 294, 331, 338, 354, 400, 453, 487, 488, 494, 581, 624, 637, 699, 714, 741], "highest_polar_longitudinal_frequency_cm-1": 759}, "ground_state": {"method": "r²SCAN", "program": "dft", "energy_above_hull_meV_per_atom": 21, "magnetic_order": "none"}, "notes_on_the_results": {"notes": ["Of the 9.31 that the ions add to the mean permittivity, 2.96 comes from the vibration at 292 cm⁻¹ (kinetic energy 58% O and 39% Ga), 1.88 from that at 507 cm⁻¹ (66% O and 31% Al) and 1.81 from that at 326 cm⁻¹ (71% O and 25% Ga). The lowest vibration that adds 0.1 or more is at 208 cm⁻¹ (70% Ga, 15% Al and 15% O), and adds 0.52. The polar vibrations' mean frequency, weighted by what each adds and taken over inverse squares, is 331 cm⁻¹.", "The lowest optical vibration's kinetic energy is 84% Ga and 15% O, and the highest one's 76% O and 18% Al.", "The structure's symmetry forbids piezoelectricity."]}, "run_times": {"this_property": ["r²SCAN DFPT Γ-point phonons, permittivity and Born charges with their ground state (20 atoms, 50 k-points, 50-point k-mesh for the density and further k-points of its own for the field's response): 22 s on 16 vCPUs (AMD EPYC)."]}}